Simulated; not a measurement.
{"material": "amorphous SiO₂/largely crystalline HfO₂ with an oxide layer of 50% Ba and 50% In, at 3.6×10¹⁴ cations/cm²", "family": "thinner and thicker dipole layers between amorphous silica and largely crystalline hafnia", "design": {"dopant": "Ba", "codopant": "In", "share": 50, "cations": 4}, "added_cations_1e14_per_cm2": {"Ba": 1.81, "In": 1.81}, "method": "Learned potentials made this structure. NEP89 quenched the two films, and PET-MAD relaxed them, and then, with every mass set to 25 u, melted the middle of the stack at 5000 K, held it at 3200 K for 4.5 ps, cooled it to 1400 K in 9 ps and then to 100 K, and relaxed it. r²SCAN at 500 eV (PAW, Γ point, dipole correction) then relaxed it for up to 12 steps, towards 0.12 eV/Å. Atoms tagged 0 stayed where the potentials put them, and those tagged 2 moved as one body. The undoped stacks' and crystalline oxides' values were calculated beforehand in the DFT code, with the same PAW files. A threshold shift is the vacuum step of a blank, which is the same stack with a layer of HfO₂, less this stack's. The blank's layer has as many cations as this one. What HSE06 adds to the blank is taken from a blank with eight. No cell was tested for whether bonds still join the silica to the hafnia.", "check_against_measurements": "At this dose the method failed its check. With La, Al and Y, mean shifts from the blank were 0.165 V off, where predicting no shift gives 0.166, though the three came out in the measured order. From the stack with no layer, which wasn't the check's zero, they were 0.05 V off. The measured values were interpolated or scaled from other doses, and the other elements and quantities are unchecked at this one. No measured shift was compared for Ba. No measured shift was compared for In.", "limits": "There is no silicon channel, gate metal or fixed charge, and the layer was put at the interface by hand. The potentials have no explicit long-range electrostatics. PET-MAD's energies favour large dipoles more than r²SCAN's do, so it probably exaggerates differences between layers. The slab's free faces can set its gap. The melt's height is fixed by an assumed volume for each oxide, which the added thickness mostly repeats.", "note": "This is one small glass. Its step scatters from glass to glass by 0.6 to 1.2 V, depending on the layer, so only the mean of many is a prediction. A state's shares are as the DFT code divides it among the atoms, and another division would give other shares.", "zero_of_the_shifts": "The blank only adds HfO₂ to HfO₂, which should shift nothing, yet its vacuum step lies 0.21 ± 0.05 V from that of the stack with no layer, for an unknown cause. So the zero of these shifts is unsure by about that much, and those from the blank were mostly more negative than the measured ones.", "threshold_shift_of_all_cells_V": {"mean": -0.468, "standard_error": 0.082, "cells": 128, "mean_from_the_stack_with_no_layer": -0.255}, "r2SCAN": {"vacuum_step_hafnia_less_silica_eV": -1.697, "slab_gap_eV": 2.8, "highest_filled_state_shares": {"O": 0.94, "Si": 0.04, "Hf": 0.0, "Ba": 0.02, "In": 0.0}, "lowest_empty_state_shares": {"O": 0.54, "Si": 0.08, "Hf": 0.05, "Ba": 0.02, "In": 0.31}, "threshold_shift_V": 0.323, "largest_force_left_eV_per_angstrom": 0.101, "dopants": {"Ba": {"effective_coordination_number": 5.74, "oxygen_bond_angstrom": 2.721, "share_of_its_oxygens_on_Si": 0.77, "share_of_its_oxygens_on_Hf": 0.38}, "In": {"effective_coordination_number": 3.92, "oxygen_bond_angstrom": 2.052, "share_of_its_oxygens_on_Si": 0.43, "share_of_its_oxygens_on_Hf": 0.57}}, "Si_O_Si_bridges": 44, "oxygens_on_one_Si": 8, "O_O_bonds": 0}, "structure_from_the_learned_potentials": {"cell_angstrom": [10.5, 10.5, 28.0], "elements": "O O O O Si O Si O O O O O Si O O Si Si Si O Si Si O O O Si O Si O O Si O O O Si O O O O O Si Si O O Si O O O O O Si Si O O O O O O Si Si O Si O O O Si Si O O Si O O Si O Hf Hf O O O O O O O O O O O O Hf O O Hf Hf O O O Hf Hf O O Hf O Hf Hf O Hf Hf Hf Hf O O Hf O Hf O O O O O O O O O O Hf O O O O Hf Hf Hf Hf O O O O Hf O Hf O O Hf O O Ba O O O O In Ba In O", "tags": "010011110010000101000110111100010010000011101100100010111111000110101101212112222211122112221222111211121121112222121111211121222112122222212111111111111", "positions_angstrom": [[7.958, 3.794, 7.726], [6.067, 8.564, 10.141], [5.118, 6.359, 5.426], [9.864, 5.05, 6.175], [3.016, 9.501, 9.703], [1.046, 2.766, 9.988], [3.326, 4.417, 10.948], [5.959, 10.136, 12.067], [9.252, 0.925, 7.877], [0.346, 1.408, 5.744], [0.836, 1.414, 12.207], [6.62, 9.999, 7.74], [1.799, 3.466, 8.688], [5.679, 4.941, 7.514], [5.818, 0.955, 5.567], [8.796, 7.48, 14.702], [1.825, 1.175, 6.422], [5.284, 8.589, 11.696], [1.164, 7.209, 6.633], [4.845, 2.131, 6.117], [5.746, 4.946, 5.882], [6.402, 3.676, 9.779], [6.625, 2.234, 11.975], [1.703, 10.051, 6.427], [0.97, 1.231, 10.61], [2.103, 10.07, 13.782], [7.636, 6.45, 11.952], [7.202, 4.804, 12.037], [5.318, 7.782, 7.755], [0.31, 5.913, 7.207], [3.46, 8.271, 6.081], [2.315, 5.252, 11.721], [8.858, 8.914, 8.906], [5.643, 9.071, 8.689], [7.616, 7.02, 15.763], [2.117, 8.838, 8.506], [7.311, 4.863, 5.417], [4.976, 3.59, 5.365], [1.847, 2.175, 7.71], [2.095, 8.552, 6.907], [9.516, 7.516, 9.579], [8.591, 9.021, 14.212], [7.685, 0.544, 10.153], [9.296, 1.217, 6.248], [8.61, 6.563, 13.303], [3.22, 3.939, 9.422], [4.357, 10.012, 9.007], [9.771, 6.56, 8.232], [8.396, 6.722, 10.552], [6.4, 3.652, 8.198], [5.002, 7.804, 6.155], [8.697, 2.614, 5.671], [0.272, 7.797, 10.49], [8.28, 0.032, 5.698], [10.218, 0.383, 10.125], [8.402, 0.632, 12.738], [3.612, 8.552, 10.9], [8.943, 0.015, 9.206], [7.146, 0.658, 11.682], [10.355, 7.443, 15.184], [6.719, 10.214, 6.102], [3.318, 1.574, 5.844], [5.481, 2.404, 7.627], [10.338, 0.707, 14.53], [8.782, 0.106, 14.253], [8.514, 4.124, 6.229], [2.283, 0.327, 10.309], [6.064, 8.851, 5.478], [6.258, 3.678, 11.349], [6.295, 7.289, 12.145], [1.253, 4.799, 7.939], [1.288, 0.957, 13.695], [6.254, 2.429, 20.811], [8.599, 9.498, 18.491], [7.719, 2.426, 22.204], [7.789, 0.842, 15.266], [10.048, 2.521, 16.976], [1.001, 5.929, 20.814], [1.001, 9.434, 20.811], [1.004, 2.432, 20.821], [8.977, 9.442, 20.613], [3.765, 7.683, 22.57], [7.609, 0.815, 18.599], [2.056, 2.438, 16.952], [10.05, 5.734, 17.051], [6.571, 4.175, 22.633], [3.728, 9.443, 20.614], [0.776, 0.667, 17.295], [4.833, 4.155, 18.965], [3.763, 4.181, 22.58], [5.141, 7.677, 21.104], [7.724, 5.926, 22.202], [2.054, 5.861, 16.902], [1.326, 7.682, 22.623], [8.979, 2.43, 20.622], [5.135, 0.679, 21.103], [5.875, 4.122, 17.208], [7.065, 9.491, 17.06], [4.961, 0.757, 15.207], [10.385, 0.682, 21.106], [4.833, 0.549, 18.746], [6.138, 7.695, 17.122], [3.468, 9.375, 18.372], [6.576, 7.677, 22.629], [3.461, 5.985, 18.472], [6.293, 0.832, 16.856], [7.724, 9.431, 22.2], [3.386, 2.325, 18.581], [10.101, 0.755, 18.951], [2.254, 0.599, 18.716], [2.473, 5.929, 22.2], [6.251, 9.428, 20.814], [2.472, 2.43, 22.208], [9.011, 4.181, 22.577], [10.105, 4.145, 19.03], [1.319, 0.679, 22.632], [2.336, 4.185, 18.829], [1.95, 9.464, 16.791], [2.318, 7.682, 18.612], [7.553, 4.48, 18.38], [9.01, 0.679, 22.578], [10.148, 7.696, 18.883], [7.276, 2.629, 16.888], [8.845, 5.986, 18.58], [6.568, 0.679, 22.629], [4.421, 8.369, 13.158], [3.761, 0.682, 22.576], [1.323, 4.183, 22.635], [10.388, 7.682, 21.101], [8.687, 2.531, 18.458], [0.752, 7.677, 17.085], [10.387, 4.179, 21.109], [7.592, 7.576, 18.568], [8.978, 5.932, 20.617], [9.015, 7.683, 22.57], [3.731, 5.927, 20.617], [2.472, 9.434, 22.198], [3.728, 2.434, 20.622], [5.136, 4.176, 21.108], [9.951, 9.522, 17.043], [6.252, 5.925, 20.818], [0.912, 4.178, 17.421], [4.876, 7.739, 18.92], [5.003, 5.955, 17.037], [7.991, 3.326, 14.4], [4.67, 3.952, 11.67], [5.537, 3.882, 15.128], [4.712, 2.446, 17.092], [4.53, 8.886, 16.601], [3.941, 9.581, 14.656], [1.57, 7.617, 12.508], [3.943, 2.579, 15.058], [2.15, 2.207, 14.254]]}, "structure_after_r2SCAN": {"cell_angstrom": [10.5, 10.5, 28.0], "elements": "O O O O Si O Si O O O O O Si O O Si Si Si O Si Si O O O Si O Si O O Si O O O Si O O O O O Si Si O O Si O O O O O Si Si O O O O O O Si Si O Si O O O Si Si O O Si O O Si O Hf Hf O O O O O O O O O O O O Hf O O Hf Hf O O O Hf Hf O O Hf O Hf Hf O Hf Hf Hf Hf O O Hf O Hf O O O O O O O O O O Hf O O O O Hf Hf Hf Hf O O O O Hf O Hf O O Hf O O Ba O O O O In Ba In O", "tags": "010011110010000101000110111100010010000011101100100010111111000110101101212112222211122112221222111211121121112222121111211121222112122222212111111111111", "positions_angstrom": [[7.958, 3.794, 7.726], [6.084, 8.562, 10.123], [5.118, 6.359, 5.426], [9.864, 5.05, 6.175], [3.01, 9.513, 9.7], [0.973, 2.781, 9.925], [3.312, 4.332, 10.985], [6.029, 10.083, 12.056], [9.252, 0.925, 7.877], [0.346, 1.408, 5.744], [0.77, 1.53, 12.103], [6.62, 9.999, 7.74], [1.799, 3.466, 8.688], [5.679, 4.941, 7.514], [5.818, 0.955, 5.567], [8.816, 7.545, 14.487], [1.825, 1.175, 6.422], [5.299, 8.552, 11.661], [1.164, 7.209, 6.633], [4.845, 2.131, 6.117], [5.746, 4.946, 5.882], [6.336, 3.65, 9.774], [6.605, 2.184, 11.961], [1.703, 10.051, 6.427], [0.943, 1.244, 10.529], [2.11, 10.085, 13.422], [7.59, 6.399, 11.842], [7.232, 4.751, 11.954], [5.318, 7.782, 7.755], [0.31, 5.913, 7.207], [3.46, 8.271, 6.081], [2.279, 5.108, 11.788], [8.858, 8.914, 8.906], [5.643, 9.071, 8.689], [7.719, 7.102, 15.64], [2.117, 8.838, 8.506], [7.311, 4.863, 5.417], [4.976, 3.59, 5.365], [1.847, 2.175, 7.71], [2.095, 8.552, 6.907], [9.5, 7.51, 9.564], [8.562, 9.08, 14.019], [7.68, 0.561, 10.107], [9.296, 1.217, 6.248], [8.576, 6.569, 13.163], [3.217, 3.904, 9.448], [4.357, 10.012, 9.007], [9.771, 6.56, 8.232], [8.347, 6.695, 10.456], [6.4, 3.652, 8.198], [5.002, 7.804, 6.155], [8.697, 2.614, 5.671], [0.238, 7.773, 10.501], [8.28, 0.032, 5.698], [10.229, 0.328, 10.09], [8.5, 0.68, 12.617], [3.614, 8.551, 10.875], [8.934, 0.008, 9.188], [7.178, 0.639, 11.649], [10.418, 7.556, 14.807], [6.719, 10.214, 6.102], [3.318, 1.574, 5.844], [5.481, 2.404, 7.627], [10.453, 0.734, 14.438], [8.85, 0.151, 14.134], [8.514, 4.124, 6.229], [2.286, 0.368, 10.27], [6.064, 8.851, 5.478], [6.25, 3.625, 11.345], [6.213, 7.165, 12.039], [1.253, 4.799, 7.939], [1.347, 0.99, 13.498], [6.16, 2.614, 20.383], [8.532, 9.654, 18.095], [7.624, 2.611, 21.776], [7.92, 0.957, 15.133], [9.846, 2.804, 16.497], [0.906, 6.114, 20.386], [0.907, 9.618, 20.383], [0.909, 2.617, 20.393], [8.882, 9.627, 20.185], [3.671, 7.868, 22.142], [7.538, 0.94, 18.255], [1.814, 2.605, 16.663], [10.01, 5.944, 16.666], [6.477, 4.359, 22.205], [3.634, 9.628, 20.187], [0.691, 0.833, 16.851], [4.74, 4.324, 18.52], [3.669, 4.366, 22.153], [5.047, 7.862, 20.676], [7.629, 6.111, 21.775], [2.01, 6.033, 16.487], [1.232, 7.866, 22.195], [8.885, 2.615, 20.194], [5.041, 0.864, 20.675], [5.774, 4.303, 16.734], [7.028, 9.614, 16.675], [5.09, 0.903, 14.761], [10.291, 0.867, 20.678], [4.77, 0.788, 18.304], [6.071, 7.865, 16.817], [3.362, 9.571, 17.994], [6.482, 7.862, 22.201], [3.393, 6.146, 18.045], [6.17, 0.92, 16.568], [7.629, 9.615, 21.772], [3.265, 2.54, 18.133], [10.023, 0.97, 18.492], [2.184, 0.762, 18.299], [2.379, 6.114, 21.772], [6.156, 9.613, 20.386], [2.378, 2.615, 21.78], [8.916, 4.366, 22.149], [9.983, 4.333, 18.616], [1.225, 0.864, 22.204], [2.241, 4.392, 18.442], [1.914, 9.645, 16.373], [2.246, 7.862, 18.209], [7.458, 4.686, 17.883], [8.916, 0.863, 22.15], [10.059, 7.864, 18.492], [7.077, 2.723, 16.597], [8.729, 6.183, 18.138], [6.474, 0.864, 22.201], [4.469, 8.341, 13.123], [3.667, 0.867, 22.149], [1.228, 4.368, 22.207], [10.294, 7.867, 20.673], [8.573, 2.698, 18.042], [0.707, 7.852, 16.73], [10.293, 4.363, 20.681], [7.476, 7.777, 18.294], [8.884, 6.117, 20.189], [8.921, 7.868, 22.142], [3.636, 6.112, 20.189], [2.378, 9.618, 21.77], [3.634, 2.619, 20.194], [5.041, 4.36, 20.68], [9.898, 9.626, 16.654], [6.158, 6.11, 20.39], [0.809, 4.378, 17.043], [4.791, 7.896, 18.528], [4.918, 6.154, 16.599], [8.26, 3.396, 14.252], [4.652, 3.86, 11.722], [5.696, 4.08, 14.662], [4.475, 2.71, 16.548], [4.527, 9.177, 16.316], [3.92, 9.766, 14.38], [1.608, 7.535, 12.485], [4.195, 2.736, 14.408], [2.298, 2.166, 14.063]]}, "run_times": ["melt and quench of 2 cells with the learned potential PET-MAD, 64 runs (153 atoms): 2,117 to 4,718 s each on 4 vCPUs (AMD EPYC, Intel Xeon).", "r²SCAN relaxation, 128 runs (153 atoms): 93 to 873 s each on 16 vCPUs (AMD EPYC, Intel Xeon).", "HSE06 single point, 4 runs (153 atoms): 339 to 853 s each on 16 vCPUs (AMD EPYC, Intel Xeon)."]}